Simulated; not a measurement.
{"formula": "Zr2PtGa3", "space_group": "Fmmm", "property": "orbital make-up of the electronic states", "method": {"name": "r²SCAN, with Löwdin's projections of the states", "program": "our DFT code", "known_error": "In our tests on 61 crystals, our DFT code and VASP agreed within 0.05 eV on a centre and 1 point on a share nine times in ten, but another choice of orbitals often changes a share by 10 to 60% of itself, and typically moves a centre by 0.1 eV, or by 0.3 for an early metal's d and 0.7 for a metal's p."}, "notes": ["Our DFT code projects the states on free atoms' orbitals, made orthogonal by Löwdin's method, and our own script averages over energy, so counts and shares are approximate.", "A shell's centre is the mean energy of the middle 80% of its filled states, over all its element's atoms, and its marks are the means around their 10% and 90% points. Its count includes its share of the bonds, so a formally empty shell has one too.", "Energies are from the Fermi level, and states are counted down to −12 eV, or −17 for Zr 4d, Ga 4s and Ga 4p. A shell may have gaps between its marks, so its centre is a mean and needn't be a level. Weight in a distant band can pull a mark far out, and the centre too.", "Densities of states are of both spins, and are converged to about 5%, except beside narrow peaks and in dips. Those at the Fermi level are averaged over about 0.1 eV, so beside a steep edge they take in its tail.", "The rest of the states lies in shells that aren't named, such as most elements' outer s, or in no orbital, as between the atoms. Most metals' empty p shells aren't projected on, so their neighbours' counts and shares take in part of that weight.", "These states are calculated without spin–orbit coupling, which would split Pt 5d."], "caution": "The crystal's structure or ground state is in some doubt; see the notes after the results.", "values": {"filled_shells": {"Zr 4d": {"electrons_per_atom": 3.1, "centre_eV": -2.46, "lower_mark_eV": -6.5, "upper_mark_eV": -0.4}, "Pt 5d": {"electrons_per_atom": 8.9, "centre_eV": -3.98, "lower_mark_eV": -5.4, "upper_mark_eV": -2.1}, "Ga 4s": {"electrons_per_atom": 1.0, "centre_eV": -7.52, "lower_mark_eV": -9.8, "upper_mark_eV": -3.1}, "Ga 4p": {"electrons_per_atom": 2.3, "centre_eV": -3.62, "lower_mark_eV": -7.8, "upper_mark_eV": -1.0}}, "states_at_the_fermi_level_per_eV_per_atom": 0.39, "mean_states_per_eV_per_atom_in_ranges_from_the_fermi_level": {"−1.5 to 0 eV": 0.48, "−0.3 to 0 eV": 0.44, "0 to 0.3 eV": 0.42, "0 to 1.5 eV": 0.55}, "shares_at_the_fermi_level_percent": {"Zr 4d": 65, "Ga 4p": 16, "Pt 5d": 14, "Ga 4s": 1, "the rest": 4}, "states_at_the_fermi_level_per_eV_per_atom_of_its_element": {"Zr 4d": 0.77, "Pt 5d": 0.33, "Ga 4s": 0.01, "Ga 4p": 0.12}}, "structure": {"cell": {"a": 6.468, "b": 8.582, "c": 15.118}, "sites": [["Zr", "8f", 0.25, 0.25, 0.25], ["Zr", "8g", 0.2474, 0, 0], ["Pt", "8i", 0, 0, 0.17], ["Ga", "8i", 0, 0, 0.3346], ["Ga", "16m", 0, 0.2472, 0.083]], "relaxed_in": "r²SCAN", "starting_structure": "a calculated one from the Alexandria database"}, "ground_state": {"method": "r²SCAN", "program": "our DFT code", "energy_above_hull_meV_per_atom": 87, "magnetic_order": "ferromagnetic", "kind_of_order_is_decided_in_this_method": false}, "notes_on_the_results": {"notes": ["Within 1.5 eV of the Fermi level the density of states, per eV and atom and averaged over about 0.1 eV, is highest (0.90) at +1.40 eV. Within 1.5 eV of the Fermi level it is lowest (0.36) at +0.40 eV.", "The remaining notes are on the crystal's structure and ground state.", "The magnetic order is undecided, since the lowest states are too close to rank with confidence. DFT often gives a metal weak moments that the real one lacks, so this one's may not be real."]}, "run_times": {"this_property": ["Our DFT code, r²SCAN single point with density of states (12 atoms, 7×7×7 k-mesh, 14×14×14 k-mesh for the density of states, spin-polarised): 3.2 min on 16 vCPUs (Intel Xeon)."]}}